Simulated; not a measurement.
{"formula": "LiSbF4", "space_group": "P2_13", "property": "Bader charges", "method": {"name": "r²SCAN, with Bader's analysis of the density", "program": "our DFT code", "known_error": "In our tests on over 100 crystals, our DFT code's and VASP's mean charges of an element differed by 0.01 e in the median, and by about 0.3 e at most, in perchlorates, where our DFT code's match a calculation with all the electrons."}, "notes": ["A Bader charge is not an oxidation state: in a salt it's usually smaller, and in an alloy it also counts how the atoms share the space.", "Our own script averages the atoms' charges, and gives any maximum of the density on a bond between two like atoms of a non-metal or metalloid to those atoms.", "The values leave out spin–orbit coupling.", "The remaining notes are on the crystal's structure and ground state.", "The gap of a halide in r²SCAN is typically 25 to 35% too narrow, by our tests."], "caution": "The crystal's structure or ground state is in some doubt; see the notes after the results.", "values": {"mean_charges_e": {"Li": 0.91, "Sb": 2.25, "F": -0.79}, "mean_basin_volumes_Å3": {"Li": 2.9, "Sb": 17.5, "F": 14.9}}, "structure": {"cell": {"a": 6.845}, "sites": [["Li", "4a", 0.0837, 0.0837, 0.0837], ["Sb", "4a", 0.3999, 0.3999, 0.3999], ["F", "4a", 0.928, 0.928, 0.928], ["F", "12b", 0.039, 0.6252, 0.1806]], "relaxed_in": "r²SCAN", "starting_structure": "a calculated one from the Materials Project"}, "ground_state": {"method": "r²SCAN", "program": "our DFT code", "energy_above_hull_meV_per_atom": 0, "magnetic_order": "none"}, "notes_on_the_results": {"notes": ["The remaining notes are on the crystal's structure and ground state.", "Learned potentials relaxed some other structures of this formula and put them higher, and DFT didn't calculate them, so one may still be lower."]}, "run_times": {"this_property": ["Our DFT code, r²SCAN single point with Bader charges (24 atoms, 128 k-points): 23 s on 4 vCPUs (AMD EPYC)."]}}